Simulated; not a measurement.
{"material": "A free film of wurtzite (P6₃mc) GaN with (0001) faces, 6 layers of cations thick, in a 2×2 cell, at its crystal's own lattice, with 3 × (OH⁻ added on the polarisation's positive face and H⁺ added on its negative one) in the cell", "series": ["A free film of a compound in the phase wurtzite (P6₃mc) with (0001) faces, 6 layers of cations thick, in a 2×2 cell, at its crystal's own lattice, with 3 × (OH⁻ added on the polarisation's positive face and H⁺ added on its negative one) in the cell. What changes is the compound.", "A free film of wurtzite (P6₃mc) GaN with (0001) faces, 6 layers of cations thick, in a 2×2 cell, at its crystal's own lattice. What changes is what cancels the polarisation's bound charge.", "A free film of wurtzite (P6₃mc) GaN with (0001) faces, in a 2×2 cell, at its crystal's own lattice, with 3 × (OH⁻ added on the polarisation's positive face and H⁺ added on its negative one) in the cell. What changes is the thickness.", "A free film of wurtzite (P6₃mc) GaN with (0001) faces, 6 layers of cations thick, in a 2×2 cell, at its crystal's own lattice, with n × (OH⁻ added on the polarisation's positive face and H⁺ added on its negative one) in the cell. What changes is the number n."], "method": "Plane-wave PAW DFT in VASP 6.6.1, with static nuclei and a 600 eV cutoff, on a neutral periodic film of Ga24N24H6O3 with 14 Å of vacuum and a dipole correction. It was cut from the crystal's r²SCAN+rVV10 structure (indexed on a cell of 3.185, 3.185 and 5.188 Å at 90.0°, 90.0° and 120.0°), with a face of 6.369 × 6.369 Å at 60.0°. Energies are on a 3×3 k-mesh. Levels are on a 3×3 one with Γ, which can miss a band's edge, and so are HSE06's energies, as differences from r²SCAN+rVV10's. One-shot HSE06 is HSE06's energy and levels on r²SCAN+rVV10's orbitals, without self-consistency. There is no vibrational energy, substrate or electrode. The learned potential PET-MAD, with an electrostatic term of ours, relaxed 972 arrangements of a face on 1 cut of the crystal, with the inside held, and then 28 whole films. It also relaxed 4 starts made from the forms that like films take at another thickness or strain, in a smaller cell or in a like compound. This film comes from such a start. With steps from PET-MAD, r²SCAN+rVV10 relaxed 5 structures, and this is the lowest that keeps the phase. The others ended +0.05, +0.15, +0.15 and +0.19 eV from it. No larger cell was searched, and no other phase unless this film or a like one fell into it. Its cations were cut only as they can be in the face's smallest cell. Every atom was free, with no symmetry. The other functionals' values are single points on that structure and on its crystal's. By our own marks, a film keeps its phase if at most a twentieth of its middle layers' bonds break, as few are new, and as vectors they lie within 0.28 Å of the crystal's on average. A bond that moves by over 1.2 Å counts as broken.", "known_errors": ["We have no measured energy for this sort of ending.", "The crystals' ionisation energies in HSE06, one-shot or self-consistent, against 9 from photoemission on oxides and GaN: 7% off on average (our mark is 10%), and 3 are too large in size; the changes between them are 71% off (mark 50%), and 24 of 27 go the right way. This missed our marks.", "A search with twice the effort, from another seed, found a lower form, by over 0.02 J/m², in 3 of 34 films with an ending or moved ions that keep their phase. The largest gain was 0.09 J/m², or 8% of their mean surface energy.", "The records give the forms so found, but a film with no such start may have missed as much.", "With hydrogen on the faces, the levels depend on which of several nearly tied arrangements is lowest. In 33 of our first 94 watered films with several forms, those within 0.1 eV of each other differed by over 0.5 eV in the vacuum's step, and by up to 1.9 eV, or 30% of an ionisation energy.", "In PBEsol, Quantum ESPRESSO's energies for each area differ from VASP's by 1.1% on average, in 82 of our bare films.", "On average over the 22 of our bare GaN films that had both, one-shot HSE06 differs from self-consistent HSE06 by 0.2% in the energy for each area, +0.15 eV (+2.4%) in the ionisation energy and -0.00 eV (-0.1%) in the gap."], "thickness_at_the_crystal's_density_nm": 1.56, "r²SCAN+rVV10_phase": "Of the 48 bonds that its middle has as cut, it has broken 0, and it has made 0 new. As vectors they lie 0.04 Å from the crystal's. The coordination there is 4.0. So it keeps its phase.", "energies": {"about": "The film's energy over that of its crystal and the gases, for the area of its two faces, so it's their mean. The cell takes up 3 H2O, as free molecules at 0 K.", "surface_energy_J_per_m2": {"r²SCAN+rVV10": 0.317, "r²SCAN": 0.188, "PBEsol": 0.24, "LDA": 0.161, "one-shot HSE06": 0.291, "spread_as_percent_of_the_main_value": 49}, "the_compound's_usual_phase": "wurtzite (P6₃mc)", "the_film's_energy_over_that_phase's_crystal_and_the_gases_meV_per_cation": {"r²SCAN+rVV10": 58.0, "r²SCAN": 34.3, "PBEsol": 43.9, "LDA": 29.4, "one-shot HSE06": 53.2}, "energy_of_the_change_from_the_bare_film_eV": {"for": "each pair of charges", "r²SCAN+rVV10": -4.662, "r²SCAN": -4.545, "PBEsol": -4.157, "LDA": -4.476, "methods_agree_on_the_sign": "yes"}}, "r²SCAN+rVV10_stress": {"about": "The film's stress beyond its crystal's, as the mean of its two faces. It's positive where a face would shrink, and x is along the cell's first axis.", "surface_stress_N_per_m": {"xx": 1.89, "yy": 1.33, "xy": 0.0}}, "r²SCAN+rVV10_polarisation": {"the_crystal's_bound_charge_by_formal_charges": "2.96 e on each face of the cell (135 μC/cm²), positive on the top", "opposite_charge_of_the_moved_ions_e": 3, "cations'_mean_shift_against_the_anions_along_x_y_and_the_normal_A": {"in_the_crystal": [0.0, 0.0, 0.64], "in_the_film's_middle": [0.0, 0.0, 0.648]}, "about_that_shift": "The film's is the crystal's, plus the mean change in each middle cation's offset from the centre of the 5 anions that are its nearest in the unstrained crystal.", "that_shift_in_the_middle_along_the_crystal's_as_percent_of_it": 101}, "levels_eV": {"the_top's_vacuum_over_the_bottom's": {"r²SCAN+rVV10": 0.86, "r²SCAN": 0.88, "PBEsol": 0.85, "LDA": 0.85}, "about_the_edges": "Against the vacuum beside each face. The film's own edges are its last filled and first empty levels, wherever in the film they lie. The crystal's edges are those of the bulk, placed by the mean potential at the middle layers' cations, so they leave out surface states and confinement.", "the_film's_own_edges": {"r²SCAN+rVV10": {"top": {"ionisation_energy": 5.12, "electron_affinity": 2.89}, "bottom": {"ionisation_energy": 4.26, "electron_affinity": 2.02}, "gap": 2.24}, "one-shot HSE06": {"top": {"ionisation_energy": 5.69, "electron_affinity": 2.59}, "bottom": {"ionisation_energy": 4.82, "electron_affinity": 1.72}, "gap": 3.1}}, "the_crystal's_edges": {"r²SCAN+rVV10": {"top": {"ionisation_energy": 5.13, "electron_affinity": 2.85}, "bottom": {"ionisation_energy": 4.27, "electron_affinity": 1.99}, "gap": 2.28}, "one-shot HSE06": {"top": {"ionisation_energy": 5.68, "electron_affinity": 2.52}, "bottom": {"ionisation_energy": 4.82, "electron_affinity": 1.66}, "gap": 3.16}}}, "r²SCAN+rVV10_structure": {"about": "Coordinations are Hoppe's effective ones, with their weighted bond lengths. An anion's charge is Bader's, with its hydrogens'. A face's anions are those down to 1.2 Å under its outer layer of cations.", "space_group_within_0.05_A": "P1", "its_cut_leaves_two_like_faces": false, "the_crystal": {"coordination": 4.0, "bond_A": 1.949, "bader_charge_e": 1.62, "anions": ["8 N on 4 cations at 1.95 Å, -1.62 e"]}, "layers_of_cations_from_the_top": {"coordination": [4.5, 4.0, 4.0, 4.0, 4.0, 4.0], "bond_A": [2.003, 1.939, 1.949, 1.948, 1.949, 1.937], "bader_charge_e": [1.74, 1.66, 1.62, 1.62, 1.62, 1.63]}, "spacings_between_them_A": [2.812, 2.586, 2.594, 2.593, 2.598], "their_changes_from_the_crystal's_percent": [8.4, -0.3, 0.0, 0.0, 0.2], "each_face's_anions_and_any_foreign_ones_inside": {"top": ["2 N on 4 cations at 1.97 Å, -1.59 e", "1 NH on 3 cations at 2.05 Å, -1.05 e", "1 NH2 on 2 cations at 2.06 Å, -0.54 e", "2 O on 3 cations at 1.99 Å, -1.30 e", "1 O on 4 cations at 2.06 Å, -1.32 e"], "bottom": ["1 N on 3 cations at 1.88 Å, -1.60 e", "3 NH on 3 cations at 1.96 Å, -1.10 e"]}, "cell_A": [[6.369, 0.0, 0.0], [3.185, 5.516, 0.0], [0.0, 0.0, 30.8]], "fractional_positions": {"H": "0.6557 0.7563 0.7735; 0.4763 0.4846 0.7703; 0.5342 0.0464 0.7697; 0.3340 0.8288 0.2266; 0.3342 0.3340 0.2265; 0.8387 0.8292 0.2265", "N": "0.5742 0.8959 0.7520; 0.4835 0.4995 0.7374; 0.1709 0.1772 0.6858; 0.6608 0.1623 0.6732; 0.3374 0.8328 0.5970; 0.8418 0.3278 0.5952; 0.3300 0.3319 0.5946; 0.8330 0.8290 0.5929; 0.1703 0.6651 0.5109; 0.6680 0.1658 0.5108; 0.6675 0.6628 0.5106; 0.1696 0.1625 0.5104; 0.8356 0.8306 0.4268; 0.3352 0.3312 0.4266; 0.3355 0.8306 0.4263; 0.8358 0.3305 0.4262; 0.1686 0.6641 0.3423; 0.6682 0.1634 0.3422; 0.6684 0.6654 0.3422; 0.1701 0.1636 0.3421; 0.3357 0.8309 0.2597; 0.3357 0.3303 0.2597; 0.8350 0.8310 0.2597; 0.8353 0.3308 0.2576", "O": "0.9843 0.9869 0.7412; 0.7052 0.6460 0.6774; 0.1405 0.6724 0.6741", "Ga": "0.3097 0.8570 0.7207; 0.8210 0.3050 0.7056; 0.8165 0.8605 0.7042; 0.3432 0.3545 0.6974; 0.1696 0.1650 0.6207; 0.6749 0.6597 0.6164; 0.1631 0.6679 0.6130; 0.6685 0.1625 0.6126; 0.3362 0.8325 0.5328; 0.8385 0.3299 0.5320; 0.3331 0.3307 0.5316; 0.8344 0.8300 0.5304; 0.1697 0.6644 0.4476; 0.6687 0.1651 0.4476; 0.6682 0.6632 0.4474; 0.1688 0.1635 0.4474; 0.8336 0.8317 0.3636; 0.3363 0.3290 0.3635; 0.3364 0.8317 0.3633; 0.8355 0.3308 0.3629; 0.1686 0.6641 0.2801; 0.6758 0.1710 0.2786; 0.6758 0.6502 0.2786; 0.1548 0.1711 0.2786"}}, "run_times": ["a crystal's r²SCAN+rVV10 relaxation in VASP, with steps from PET-MAD (4 atoms): 391 s on 8 vCPUs (AMD EPYC).", "a search of the faces with the learned potential PET-MAD, 5 runs (12 to 57 atoms): 56 to 480 s each on 16 vCPUs (Intel Xeon).", "a film's r²SCAN+rVV10 relaxation in VASP, with steps from PET-MAD, 5 runs (57 atoms): 758 to 2,613 s each on 32 vCPUs (AMD EPYC, Intel Xeon).", "relaxations with the learned potential PET-MAD, 4 runs (12 to 57 atoms): 23 to 34 s each on 8 vCPUs (AMD EPYC, Intel Xeon).", "a film's single points in VASP, in r²SCAN+rVV10, r²SCAN, PBEsol and the LDA, with Bader's charges by critic2 (57 atoms): 1,444 s on 32 vCPUs (AMD EPYC).", "a film's one-shot HSE06 single point in VASP, after one in r²SCAN+rVV10 (57 atoms): 1,695 s on 16 vCPUs (AMD EPYC).", "a crystal's single points in VASP, in r²SCAN+rVV10, r²SCAN, PBEsol and the LDA, with Bader's charges by critic2 (16 atoms): 402 s on 16 vCPUs (AMD EPYC).", "a crystal's one-shot HSE06 single point in VASP, after one in r²SCAN+rVV10 (16 atoms): 633 s on 16 vCPUs (AMD EPYC).", "a crystal's single points in VASP, in r²SCAN+rVV10, r²SCAN, PBEsol and the LDA, with Bader's charges by critic2, 2 runs (4 atoms): 160 to 286 s each on 8 vCPUs (AMD EPYC).", "a crystal's one-shot HSE06 single point in VASP, after one in r²SCAN+rVV10 (4 atoms): 320 s on 8 vCPUs (AMD EPYC).", "a film's r²SCAN+rVV10 relaxation in VASP, with steps from PET-MAD, 3 runs (12 atoms): 466 to 2,249 s each on 8 vCPUs (AMD EPYC, Intel Xeon).", "a film's single points in VASP, in r²SCAN+rVV10, r²SCAN, PBEsol and the LDA, with Bader's charges by critic2 (12 atoms): 1,601 s on 8 vCPUs (AMD EPYC).", "a film's r²SCAN+rVV10 single point in VASP, as a triplet (12 atoms): 935 s on 8 vCPUs (AMD EPYC).", "a molecule's r²SCAN+rVV10 relaxation in VASP, and its single points in the other functionals (3 atoms): 457 s on 16 vCPUs (AMD EPYC)."]}